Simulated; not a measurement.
{"title": "Dissociative adsorption, on bare anatase TiO₂(101): ZrCl₄ dissociates at its bond to Cl", "sort": "dissociative adsorption", "process": "Steps of this sort occur in chemical vapour and atomic layer deposition. These molecules and this surface are one of many combinations that were calculated for comparison, and need not be a working process.", "equation": "ZrCl₄ → ZrCl₃* + Cl*", "notation": "A star marks what is bound to the surface.", "surface": "bare anatase TiO₂(101)", "molecules": ["ZrCl₄, zirconium tetrachloride"], "series": [{"series": "on several surfaces: ZrCl₄ dissociates at its bond to Cl", "what_changes": "the surface", "here": "bare anatase TiO₂(101)"}, {"series": "on bare anatase TiO₂(101): MCl₄ dissociates at its bond to Cl", "what_changes": "the central atom M", "here": "Zr"}, {"series": "on bare anatase TiO₂(101): ZrL₄ dissociates at its bond to L", "what_changes": "the ligand L", "here": "Cl"}], "method": {"slab": "The slab was cut from the bulk crystal, with 4 corrugated layers, of which the lowest is held. Its back is bare and relaxed. The cell has r²SCAN+rVV10's own lattice constants. For this record DFT relaxed all but the 36 held atoms of the slab's 144 (Ti₄₈O₉₆), in a periodic cell of 11.33 by 10.25 Å at 90° (1.16 nm²) that is 30 Å high. Any DFT that went into making the slab beforehand, as for its lattice constants, was done in our DFT code, another plane-wave PAW code.", "dft": "Plane-wave PAW DFT in VASP 6.6.1, with a cutoff of 500 eV, the Γ point alone, Gaussian smearing of 0.01 eV and a dipole correction. Each gas is one molecule in a box, at the same cutoff. The PAW datasets are VASP's Cl_h, O_GW_new, Ti_sv_GW and Zr_sv_GW, whose projectors are applied in real space on slabs. Structures were converged on r²SCAN+rVV10's own forces, to 0.03 eV/Å unless a doubt says otherwise, by our optimiser, in which a learned potential only chooses the next point. Each energy is then a single point from a fresh start, with its total moment held at a whole number. Where a closed shell on a slab had orbitals that polarise easily, or a narrow gap, a start with opposed moments was tried too, and a triplet if that won, if the gap was narrow or, in r²SCAN+rVV10, if one atom had filled and empty levels close together. A molecule with a small gap was tried at other total moments. Other methods began from r²SCAN+rVV10's moments, and on a slab kept an open shell's total. The lowest state is given, and that search can miss a lower one. The values in HSE06-D3(BJ), rev-vdW-DF2 and RPBE are such single points on r²SCAN+rVV10's structures, and not those methods' own minima or saddles. RPBE has no dispersion term, so can put a state that dispersion binds, as it does a large adsorbed molecule, far too high. Short launches in RPBE start each run, seed its spins, and print the charges of r²SCAN+rVV10's orbitals, which they then hold still. Their energies and forces, of which VASP can warn, aren't used.", "search": "Paths were searched with the potential PET-MAD (PET-MAD-S 1.6, learned from r²SCAN without spin), with D3(BJ) added. From 10 choices of reacting atoms it relaxed 206 poses with the bonds half made, tried to climb from 24 of them to saddles, and drove the bonds from 20 other starts, and found 17 paths, repeats included. The choices were of these sorts: with the molecule's Zr brought to an O atom bonded to two Ti, and its Cl to a Ti atom bonded to five O, across the bond between those; with the molecule's Zr brought to an O atom bonded to two Ti, and its Cl to a Ti atom bonded to five O; with the molecule's Zr brought to an O atom bonded to three Ti, and its Cl to a Ti atom bonded to five O, across the bond between those; with the molecule's Zr brought to an O atom bonded to three Ti, and its Cl to a Ti atom bonded to five O. A second learned potential made 133 further searches for saddles and relaxed 200 poses of the adsorbed gas. One of the lowest paths was then tried in DFT. Each saddle has a negative curvature in DFT, and was followed down on both sides. A lower path, or another reaction altogether, may exist. Any barrier between the gas and the path's start wasn't searched for in DFT.", "zero_point_terms": "They are harmonic, from the vibrations of 12 atoms at and around the reacting bonds, with all the others held. Each is for r²SCAN+rVV10's own states, and needn't suit a method whose value is between others. DFT's are from central differences of 0.03 Å, which soften the turning of an X–H, so that a free H₂'s or HF's reads up to about 200i cm⁻¹. "}, "known_errors": ["This sort of step missed our check against measurements. Against 2 measured activation energies of water's and methanol's sticking on Si(001), with zero-point terms added, r²SCAN+rVV10 was off by 0.45 eV on average (123% of their mean size), and too low in each. On the same structures the error was 0.27 eV (74%) in HSE06-D3(BJ), 0.33 eV (92%) in rev-vdW-DF2, 0.15 eV (40%) in RPBE. An apparent activation energy of sticking is only a rough measure of the saddle's energy from the gas. No precursor was checked. These checks, and any counts of repeated searches, are from calculations in our DFT code, another code. On our DFT code's structures for 81 cases, VASP's barriers and energies differed from that code's by a mean 0.016 eV in r²SCAN+rVV10 (1.4% of their mean size), by 0.009 eV or less in HSE06-D3(BJ) and RPBE (under 1%), and by 0.031 eV in rev-vdW-DF2 (3%). In the 38 quickest of 64 cases that were repeated whole, r²SCAN+rVV10's values differed by a median 0.013 eV (1%). But three of those searches ended with another path or site, and had values up to fourfold, or 1.5 eV, apart.", "In 97 random steps of this kind, searched with one potential, a second search with twice the tries found a path more than 0.1 eV lower, or one with no barrier, in 16, where barriers averaged 0.9 eV. Three slower ones hadn't ended, and neither search can find a mechanism that wasn't among its routes.", "In our DFT code, a finer k-mesh moved barriers and reaction energies by under 0.01 eV on average (under 1%), and by 0.17 eV at most.", "Energies are electronic ones, extrapolated to no smearing, with no zero-point, thermal or entropy terms and no spin–orbit coupling. They hold for this slab and coverage, and the slab's size wasn't varied for this case."], "doubts": ["Some of these results are doubtful; see the notes after them."], "reacting_bonds": {"site_and_mechanism": "with the molecule's Zr brought to an O atom bonded to two Ti, and its Cl to a Ti atom bonded to five O, across the bond between those", "bonds_to_form": ["Zr145–O139", "Cl146–Ti133"], "bonds_to_break": ["Zr145–Cl146"], "bonds_free_to_break_or_stay": ["O139–Ti133"]}, "outcome": "One saddle was found on the path.", "values": [{"quantity": "barrier", "definition": "The energy of the saddle less that of the adsorbed complex. The path itself starts 0.63 eV above the latter, and no barrier between those two was calculated.", "eV": {"r²SCAN+rVV10": 0.99, "HSE06-D3(BJ)": 1.01, "rev-vdW-DF2": 0.86, "RPBE": 0.36}, "agreement": "The slab's 3 methods with dispersion span 0.15 eV, or 15% of r²SCAN+rVV10's value.", "zero_point_term_to_add_eV": {"r²SCAN+rVV10": -0.03}}, {"quantity": "saddle's energy from the gas", "definition": "The energy of the saddle less that of the reactants apart. It's negative where the saddle lies below the gas's level.", "eV": {"r²SCAN+rVV10": -1.68, "HSE06-D3(BJ)": -1.91, "rev-vdW-DF2": -1.36, "RPBE": 0.14}, "agreement": "The slab's 3 methods with dispersion agree on the sign, and span 0.55 eV, or 33% of r²SCAN+rVV10's value. RPBE, without dispersion, has the opposite sign to r²SCAN+rVV10.", "zero_point_term_to_add_eV": {"r²SCAN+rVV10": 0.01}}, {"quantity": "reverse barrier", "definition": "The energy of the saddle less that of the path's end.", "eV": {"r²SCAN+rVV10": 0.21, "HSE06-D3(BJ)": 0.21, "rev-vdW-DF2": 0.23, "RPBE": 0.16}, "agreement": "The slab's 3 methods with dispersion span 0.02 eV, or 10% of r²SCAN+rVV10's value.", "zero_point_term_to_add_eV": {"r²SCAN+rVV10": -0.01}}, {"quantity": "adsorption energy", "definition": "The energy of the adsorbed complex less that of the reactants apart. It's negative where the gas binds, before it reacts. Places near the reacting sites were searched, and DFT also began from the lowest pose of a separate search over the whole face.", "eV": {"r²SCAN+rVV10": -2.67, "HSE06-D3(BJ)": -2.93, "rev-vdW-DF2": -2.22, "RPBE": -0.22}, "agreement": "The slab's 3 methods with dispersion agree on the sign, and span 0.71 eV, or 27% of r²SCAN+rVV10's value. RPBE, without dispersion, has the same sign as r²SCAN+rVV10.", "zero_point_term_to_add_eV": {"r²SCAN+rVV10": 0.05}}, {"quantity": "reaction energy", "definition": "The energy of the path's end less that of the reactants apart. It's negative where the step releases energy. The product is the minimum in which this path ends, and may not be the lowest.", "eV": {"r²SCAN+rVV10": -1.89, "HSE06-D3(BJ)": -2.13, "rev-vdW-DF2": -1.59, "RPBE": -0.02}, "agreement": "The slab's 3 methods with dispersion agree on the sign, and span 0.54 eV, or 29% of r²SCAN+rVV10's value.", "zero_point_term_to_add_eV": {"r²SCAN+rVV10": 0.02}}, {"quantity": "reaction energy to the lowest product found", "definition": "The same equation's energy, to the lowest product of a separate search over sites and conformers, which a learned potential proposed and DFT relaxed. No path to that product was calculated. This case's series take this value. Its route or site, before it relaxed: with the molecule's Zr brought to an O atom bonded to two Ti, and its Cl to a Ti atom bonded to five O. In it Ti135 is bonded to O141, O131, O129, O122, O111 and Cl147; O139 is bonded to Ti133, Zr145 and Ti115; Zr145 is bonded to O139, O142, O127, Cl146, Cl149 and Cl148; Cl147 is bonded to Ti135. It's the lower of the two in r²SCAN+rVV10, but in RPBE the product of the plain reaction energy lies lower.", "eV": {"r²SCAN+rVV10": -2.15, "HSE06-D3(BJ)": -2.39, "rev-vdW-DF2": -1.75, "RPBE": 0.09}, "agreement": "The slab's 3 methods with dispersion agree on the sign, and span 0.64 eV, or 30% of r²SCAN+rVV10's value. RPBE, without dispersion, has the opposite sign to r²SCAN+rVV10."}], "rate_constants": {"about": "log₁₀ of rates in s⁻¹ over one saddle at one site, by harmonic transition-state theory. Each takes its method's energies, and r²SCAN+rVV10's quantum vibrations of the atoms that the zero-point terms cover, with those under 50 cm⁻¹ raised to that. The spread is that of the methods with dispersion. It isn't the whole error, since tunnelling, other paths, anharmonic motion and the other atoms' entropy are left out. None is given where a barrier is too low for the theory, or from a molecule that the method binds by under 3kT. They haven't been checked against measurements, and aren't rates of growth or etching.", "tables": [{"of": "From the adsorbed complex over the saddle. The molecule can desorb instead, so this doesn't rank gases by how readily they react.", "rates": [{"celsius": 100, "log10_per_second": {"r²SCAN+rVV10": 0.7, "HSE06-D3(BJ)": 0.4, "rev-vdW-DF2": 2.4, "RPBE": 9.2}, "spread_in_decades": 2.0}, {"celsius": 200, "log10_per_second": {"r²SCAN+rVV10": 3.5, "HSE06-D3(BJ)": 3.2, "rev-vdW-DF2": 4.9, "RPBE": 10.2}, "spread_in_decades": 1.7}, {"celsius": 300, "log10_per_second": {"r²SCAN+rVV10": 5.3, "HSE06-D3(BJ)": 5.1, "rev-vdW-DF2": 6.4, "RPBE": 10.8}, "spread_in_decades": 1.3}, {"celsius": 400, "log10_per_second": {"r²SCAN+rVV10": 6.6, "HSE06-D3(BJ)": 6.4, "rev-vdW-DF2": 7.6, "RPBE": null}, "spread_in_decades": 1.2}]}, {"of": "Backwards from the path's end over the saddle.", "rates": [{"celsius": 100, "log10_per_second": {"r²SCAN+rVV10": 10.0, "HSE06-D3(BJ)": 9.9, "rev-vdW-DF2": 9.7, "RPBE": 10.6}, "spread_in_decades": 0.3}, {"celsius": 200, "log10_per_second": {"r²SCAN+rVV10": 10.6, "HSE06-D3(BJ)": 10.6, "rev-vdW-DF2": 10.4, "RPBE": 11.1}, "spread_in_decades": 0.2}, {"celsius": 300, "log10_per_second": {"r²SCAN+rVV10": 11.0, "HSE06-D3(BJ)": 10.9, "rev-vdW-DF2": 10.8, "RPBE": 11.4}, "spread_in_decades": 0.2}, {"celsius": 400, "log10_per_second": {"r²SCAN+rVV10": 11.2, "HSE06-D3(BJ)": 11.2, "rev-vdW-DF2": 11.1, "RPBE": 11.6}, "spread_in_decades": 0.1}]}]}, "notes": ["HSE06-D3(BJ)'s exact exchange is on VASP's coarser grid (PRECFOCK = Fast). "], "states": {"about": "All of these are r²SCAN+rVV10's, unless a key names another method. An atom's number is its place in the cell, and a bonded neighbour is any atom within about 1.3 times the sum of the covalent radii, which at a saddle can be a mere contact. Energies count from the surface before the step, with any arriving gas far away. An imaginary wavenumber is from DFT's curvature along a direction that the optimiser's model gave, so its size is roughly a lower limit. A slab's gap and edges are those of the whole thin slab at its k-points, surface states and underside included, so they aren't the material's own. Where a molecule has no bound empty level, its LUMO is a state of its box. The dipole is the whole cell's, and is positive where its positive end is on top. Bader's charges are from VASP's smooth valence density, in basins that critic2 found, and in tests lay up to 0.23 e from those of our DFT code (about 6% of Si's, and 10% of H's). ", "in_order": [{"state": "the surface before the step", "is": "a minimum", "lengths_Å": {"O139–Ti133": 1.82}, "bonded_neighbours_Å": {"Ti133": "O109 1.77, O139 1.82, O128 1.97, O127 1.97, O123 2.03", "O139": "Ti133 1.82, Ti115 1.83"}, "bader_charges_e": {"Ti133": 2.27, "O139": -1.03}, "gap_eV": {"r²SCAN+rVV10": 2.89, "HSE06-D3(BJ)": 4.04}, "band_edges_from_the_vacuum_eV": {"r²SCAN+rVV10": {"highest_filled": -7.85, "lowest_empty": -4.97}, "HSE06-D3(BJ)": {"highest_filled": -8.58, "lowest_empty": -4.54}}, "dipole_e_Å": 0.0}, {"state": "the arriving gas", "is": "a molecule of ZrCl₄", "lengths_Å": {"Zr145–Cl146": 2.32}, "bonded_neighbours_Å": {"Zr145": "Cl148 2.32, Cl147 2.32, Cl146 2.32, Cl149 2.32", "Cl146": "Zr145 2.32"}, "bader_charges_e": {"Zr145": 2.34, "Cl146": -0.58}, "homo_lumo_gap_eV": {"r²SCAN+rVV10": 5.3, "HSE06-D3(BJ)": 6.2}}, {"state": "the adsorbed complex", "is": "a minimum off the path, the lowest that was found with the gas whole, which may lie at another site", "energy_eV": -2.67, "lengths_Å": {"Zr145–Cl146": 2.58, "Zr145–O144": 2.09, "Zr145–O143": 2.09}, "bonded_neighbours_Å": {"O143": "Ti119 1.92, Ti137 2.00, Zr145 2.09", "O144": "Ti120 1.92, Ti138 2.01, Zr145 2.09", "Zr145": "O144 2.09, O143 2.09, Cl149 2.35, Cl146 2.58, Cl147 2.59, Cl148 2.59", "Cl146": "Ti137 2.49, Zr145 2.58"}, "bader_charges_e": {"O143": -1.21, "O144": -1.21, "Zr145": 2.51, "Cl146": -0.61, "sum over the atoms from the gas": 0.05}, "gap_eV": {"r²SCAN+rVV10": 2.4, "HSE06-D3(BJ)": 3.39}, "dipole_e_Å": -0.58, "other_bonds_since_the_reactants": "Ti136–Cl148, Ti137–Cl146, Ti138–Cl147, O143–Zr145 and O144–Zr145 formed"}, {"state": "the path's start", "is": "a minimum", "energy_eV": -2.04, "lengths_Å": {"Zr145–O139": 2.02, "Cl146–Ti133": 2.59, "Zr145–Cl146": 2.56, "O139–Ti133": 2.0}, "other_bonds_since_the_reactants": "Ti135–Cl148 and Ti138–Cl149 formed"}, {"state": "the saddle", "is": "a saddle", "energy_eV": -1.68, "lengths_Å": {"Zr145–O139": 1.93, "Cl146–Ti133": 2.31, "Zr145–Cl146": 3.36, "O139–Ti133": 2.07}, "angles_deg": {"Cl146–Zr145–O139": 58, "Ti133–O139–Zr145": 141, "Zr145–Cl146–Ti133": 81, "O139–Ti133–Cl146": 80}, "bonded_neighbours_Å": {"Ti133": "O123 1.91, O127 1.96, O128 1.96, O109 1.96, O139 2.07, Cl146 2.31", "O139": "Zr145 1.93, Ti115 1.99, Ti133 2.07", "Zr145": "O139 1.93, Cl147 2.33, Cl148 2.39, Cl149 2.39", "Cl146": "Ti133 2.31"}, "bader_charges_e": {"Ti133": 2.32, "O139": -1.23, "Zr145": 2.45, "Cl146": -0.6, "sum over the atoms from the gas": 0.05}, "gap_eV": {"r²SCAN+rVV10": 2.58, "HSE06-D3(BJ)": 3.58}, "dipole_e_Å": -0.29, "other_bonds_since_the_reactants": "Ti135–Cl148 and Ti138–Cl149 formed"}, {"state": "the path's end", "is": "a minimum", "energy_eV": -1.89, "lengths_Å": {"Zr145–O139": 1.94, "Cl146–Ti133": 2.24, "Zr145–Cl146": 4.03, "O139–Ti133": 2.05}, "bonded_neighbours_Å": {"Ti133": "O123 1.93, O128 1.96, O127 1.96, O139 2.05, O109 2.06, Cl146 2.24", "O139": "Zr145 1.94, Ti115 2.03, Ti133 2.05", "Zr145": "O139 1.94, O129 2.29, Cl147 2.34, Cl149 2.41, Cl148 2.41", "Cl146": "Ti133 2.24"}, "bader_charges_e": {"Ti133": 2.31, "O139": -1.23, "Zr145": 2.47, "Cl146": -0.53, "sum over the atoms from the gas": 0.11}, "gap_eV": {"r²SCAN+rVV10": 2.53, "HSE06-D3(BJ)": 3.52}, "dipole_e_Å": -0.4, "other_bonds_since_the_reactants": "O129–Zr145, Ti135–Cl148 and Ti138–Cl149 formed"}]}, "structures": {"about": "Positions in Å of the reacting groups and the atoms that hold them, with the vacuum along +z. The slab is periodic in its plane, so two bonded atoms may be printed a cell apart. The minima and saddles are r²SCAN+rVV10's.", "the path's start": "O109 1.88 2.04 16.49; Ti115 1.89 3.96 17.21; O123 1.89 -0.82 17.43; O127 -0.02 0.61 18.11; O128 3.79 0.61 18.11; O129 1.89 5.72 18.08; Ti133 1.89 1.04 18.02; Ti135 3.79 6.20 18.04; Ti138 -0.02 6.20 18.03; O139 1.89 2.88 18.80; Zr145 1.90 3.35 20.77; Cl146 1.89 0.79 20.60; Cl147 1.94 2.99 23.10; Cl148 3.75 4.86 20.58; Cl149 0.03 4.83 20.60", "the saddle": "O109 1.89 2.09 16.55; Ti115 1.89 3.93 17.19; O123 1.89 -0.80 17.41; O127 -0.04 0.62 18.07; O128 3.81 0.62 18.07; O129 1.89 5.66 18.26; Ti133 1.89 0.96 18.15; Ti135 3.78 6.22 18.05; Ti138 -0.01 6.22 18.05; O139 1.89 2.90 18.89; Zr145 1.89 3.87 20.56; Cl146 1.88 0.51 20.42; Cl147 1.90 3.03 22.74; Cl148 3.87 5.20 20.63; Cl149 -0.09 5.20 20.63", "the path's end": "O109 1.89 2.10 16.57; Ti115 1.89 3.86 17.18; O123 1.89 -0.78 17.40; O127 -0.04 0.63 18.09; O128 3.81 0.63 18.09; O129 1.89 5.60 18.45; Ti133 1.89 0.95 18.27; Ti135 3.80 6.24 18.08; Ti138 -0.03 6.24 18.08; O139 1.89 2.88 18.96; Zr145 1.89 4.27 20.32; Cl146 1.89 0.24 20.39; Cl147 1.89 3.17 22.38; Cl148 4.03 5.35 20.60; Cl149 -0.25 5.36 20.60"}, "notes_on_the_results": {"doubts": ["The path's start lies 0.63 eV above the adsorbed complex. No path up to it was converged, so a higher saddle may lie there. Or a much easier way may start from that complex."]}, "run_times": ["search for the step's paths with the learned potential PET-MAD and D3(BJ) (149 atoms): 3,991 s on 16 vCPUs (Intel Xeon).", "first guesses at the step's saddles with the learned potential PET-MAD and D3(BJ) (149 atoms): 656 s on 16 vCPUs (AMD EPYC).", "searches for saddles and their ends with a learned potential, and not DFT, 3 runs (149 atoms): 11 to 146 s each on one shared H100.", "turning groups about their bonds, with no energies: 2 s on 4 vCPUs (AMD EPYC).", "relaxations with a learned potential, and not DFT, 2 runs (149 atoms): 46 to 69 s each on one shared H100.", "checks of the proposed structures with the learned potential PET-MAD and D3(BJ), 2 runs (149 atoms): 32 to 385 s each on 8 vCPUs (AMD EPYC).", "r²SCAN+rVV10 relaxation in VASP, with the learned potential PET-MAD choosing the steps, 7 runs (144 to 149 atoms): 667 to 1,540 s each on 32 vCPUs (AMD EPYC, Intel Xeon).", "r²SCAN+rVV10 single point in VASP, after a rough start in RPBE, 10 runs (144 to 149 atoms): 540 to 913 s each on 32 vCPUs (AMD EPYC, Intel Xeon).", "r²SCAN+rVV10 relaxation of a molecule in VASP, with the learned potential PET-MAD choosing the steps (5 atoms): 318 s on 8 vCPUs (Intel Xeon).", "r²SCAN+rVV10 single point of a molecule in VASP, after a rough start in RPBE (5 atoms): 165 s on 8 vCPUs (AMD EPYC).", "r²SCAN+rVV10 search for saddles and their ends in VASP, with the learned potential PET-MAD choosing the steps (149 atoms): 11,452 s on 32 vCPUs (Intel Xeon).", "search for the lowest product with the learned potential PET-MAD and D3(BJ) (149 atoms): 979 s on 16 vCPUs (AMD EPYC).", "rev-vdW-DF2 single point in VASP, after a rough start in RPBE, 5 runs (144 to 149 atoms): 469 to 780 s each on 16 vCPUs (AMD EPYC).", "RPBE single point in VASP, after a rough start in RPBE, 5 runs (144 to 149 atoms): 334 to 658 s each on 16 vCPUs (AMD EPYC).", "HSE06-D3(BJ) single point in VASP, after a rough start in RPBE, 5 runs (144 to 149 atoms): 2,410 to 5,873 s each on 32 vCPUs (AMD EPYC, Intel Xeon).", "rev-vdW-DF2 single point of a molecule in VASP, after a rough start in RPBE (5 atoms): 103 s on 8 vCPUs (AMD EPYC).", "RPBE single point of a molecule in VASP, after a rough start in RPBE (5 atoms): 34 s on 8 vCPUs (AMD EPYC).", "HSE06-D3(BJ) single point of a molecule in VASP, after a rough start in RPBE (5 atoms): 48 s on 8 vCPUs (AMD EPYC).", "r²SCAN+rVV10 force constants by finite differences in VASP, 4 runs (144 to 149 atoms): 7,213 to 27,291 s each on 32 vCPUs (AMD EPYC).", "r²SCAN+rVV10 force constants by finite differences in VASP (5 atoms): 1,954 s on 8 vCPUs (AMD EPYC)."]}